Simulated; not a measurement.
{"formula": "CuFeBr4", "space_group": "C222_1", "property": "band gap", "method": {"name": "HSE06, without phonons or spin–orbit coupling", "program": "dft", "known_error": "In our tests on 44 magnetic insulators of 3d metals, HSE06 missed the measured gap, mostly an edge of absorption, by 0.7 eV on average, and was usually too wide."}, "notes": ["Coordinates of k are in the reciprocal axes of the conventional cell.", "The remaining notes are on the crystal's structure and ground state.", "r²SCAN binds monovalent Cu in halides too weakly against divalent Cu and the metal, by 0.3 to 0.5 eV for each Cu atom in our tests against measurement. So it makes the real CuCl, CuBr and CuI unstable, and halides with less Cu too stable.", "r²SCAN+U+rVV10 can choose the wrong magnetic order, or give one to a crystal that really has none."], "caution": "The crystal's structure or ground state is in some doubt; see the notes after the results.", "values": {"band_gap_eV": 2.0, "gap_type": "indirect, but nearly direct", "valence_top_at": "zone-boundary point k = (0.5, 0.5, 0)", "conduction_bottom_at": "zone-boundary point k = (0, 1, 0.5)", "least_direct_gap_eV": 2.02, "least_direct_gap_at": "zone-boundary point k = (0, 1, 0.5)", "sizes_of_the_largest_moments_within_atomic_spheres_μB": {"Fe": 3.9, "Br": 0.13}}, "structure": {"cell": {"a": 9.113, "b": 9.228, "c": 8.084}, "sites": [["Cu", "4a", 0.1571, 0, 0], ["Fe", "4b", 0, 0.345, 0.25], ["Br", "8c", -0.005, 0.2093, 0.0017], ["Br", "8c", 0.2098, 0.4981, 0.2438]], "relaxed_in": "r²SCAN+U+rVV10 (U = 2.5 eV on Fe)", "starting_structure": "a calculated one from the Alexandria database"}, "ground_state": {"method": "r²SCAN+U+rVV10", "program": "dft", "energy_above_hull_meV_per_atom": 87, "band_gap_eV": 1.04, "magnetic_order": "antiferromagnetic"}, "notes_on_the_results": {"notes": ["The remaining notes are on the crystal's structure and ground state.", "Another structure of this formula, one from OQMD in space group I-4, lies 14 meV per atom below the crystal."]}, "run_times": {"this_property": ["HSE06 single point with band energies (12 atoms, 32 k-points, bands at 2 k-points, spin-polarised): 85 s on 16 vCPUs (Intel Xeon)."]}}